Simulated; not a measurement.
{"formula": "Pd8AuBi2", "space_group": "Imm2", "property": "optical response and colour of a metal", "method": {"name": "r²SCAN", "program": "dft", "known_error": "In our tests on 21 metals, its reflectance near 633 nm missed the measured one by 4 percentage points in the median, but by 19 to 28 in copper, TiN and AuAl₂, and in an earlier test by 38 in VN."}, "notes": ["The spectrum is that of independent particles, without local fields or spin–orbit coupling. The free electrons' damping isn't calculated, but taken as 0.1 eV. The transitions between bands are smeared by 0.1 eV, and their lifetimes, which would smooth peaks and dips, are left out.", "A reflectance is a flat surface's at normal incidence, and the colour is that of its mirror reflection in daylight. They and ε are means over polarisations. The film is free-standing and has that mean ε, and the sunlight is AM1.5G. The sphere is far smaller than the wavelength, and a value for a range is a mean over photon energy.", "The lowest plasmon is taken as the first energy at which ε₁ rises through zero with an ε₂ under 2, or under 5 if that zero is sharp."], "structure": {"cell": {"a": 4.408, "b": 12.781, "c": 6.773}, "sites": [["Pd", "2a", 0, 0, 0], ["Pd", "2b", 0, 0.5, 0.2104], ["Pd", "4d", 0, 0.1556, 0.7066], ["Pd", "4d", 0, 0.1929, 0.2189], ["Pd", "4d", 0, 0.3523, 0.9354], ["Au", "2a", 0, 0, 0.4203], ["Bi", "4d", 0, 0.3483, 0.4945]], "relaxed_in": "r²SCAN", "starting_structure": "a calculated one from the Alexandria database"}, "values": {"unscreened_plasma_energy_of_free_electrons_eV": 3.64, "least_unscreened_plasma_energy_over_polarisations_eV": 3.32, "polarisation_of_plasmon_and_onset": "along c", "lowest_plasmon_eV": null, "interband_onset_eV": null, "reflectance_percent": {"450 nm": 54, "550 nm": 59, "633 nm": 62, "650 nm": 62}, "permittivity_at_633_nm": {"ε1": -7.1, "ε2": 21}, "interband_ε2": {"0.5 eV": 113, "0.75 eV": 64, "1 eV": 42, "1.25 eV": 32, "1.5 eV": 26, "2 eV": 20, "3 eV": 11, "5 eV": 6.2}, "plasmonic_quality_−ε1/ε2_at_633_nm": 0.35, "colour_CIELAB": {"L*": 82, "a*": 0, "b*": 5, "C*": 5}, "sunlight_absorbed_by_an_opaque_piece_percent": 36, "daylight_through_a_10_nm_film_percent": 25, "width_of_hyperbolic_range_eV": 0.0, "absorption_of_a_small_sphere_in_water_um2_per_um3": {"400 to 700 nm": 18, "700 to 1350 nm": 4.6}, "mean_interband_ε2_from_800_to_2500_nm": 50}, "ground_state": {"method": "r²SCAN", "program": "dft", "energy_above_hull_meV_per_atom": 60, "magnetic_order": "none"}, "notes_on_the_results": {"notes": ["The free electrons' plasma energy is 3.64 eV (3.8 along a, 3.3 along b and 3.8 along c). The plasmon is given for light polarised along c, where the crystal conducts best. That polarisation's ε₁ first rises through zero at 7.74 eV, but with an ε₂ of 3.2 that is too damped to count as a plasmon. With such a loss a zero counts only if its width is under a fifth of its energy, and this one's width is 5.46 eV. That polarisation has no plasmon up to 24 eV.", "For light polarised along c, the ε₂ of the transitions between bands is already over 1 at 0.3 eV, the lowest energy that is looked at, so no onset is given.", "The absorption of a small sphere of it in water has no strong, clear peak between 0.5 and 5 eV, but rises to 74 μm² per μm³ by 5 eV. The sphere's plasmon needs ε₁ near −3.5 and a small ε₂.", "From 7.06 eV to 7.73 eV, ε₁ is negative for one polarisation and positive for another. But to count as hyperbolic it has to be larger in size than ε₂ in both, and no such range is 0.05 eV wide. Within that stretch it comes nearest at 7.36 eV, where ε is 0.14 + 3.7i along a, −0.20 + 3.6i along b and −0.08 + 3.7i along c.", "The remaining notes are on the crystal's structure and ground state.", "Another structure of this formula, one from Alexandria in space group C2/m, lies 26 meV per atom below the crystal."]}, "run_times": {"this_property": ["r²SCAN single point with independent-particle optics (11 atoms, 320 k-points, 160-point k-mesh for the optics, 195 bands, k·p interpolation between the k-points): 6.4 min on 4 vCPUs (Intel Xeon)."]}}